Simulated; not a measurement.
{"title": "A matched pair for the selective deposition of HfO₂: HfCp(NMe₂)₃, with triazole as the inhibitor, on Ru(0001) and on HfO₂", "precursor": "HfCp(NMe₂)₃ [(cyclopentadienyl)tris(dimethylamido)hafnium]", "inhibitor": "triazole [1,2,4-triazole]", "co-reactant": "H₂O [water]", "series": ["Selective deposition: HfCp(NMe₂)₃ [(cyclopentadienyl)tris(dimethylamido)hafnium], after each inhibitor, on two surfaces. The first is bare Ru(0001), and the second is amorphous HfO₂ with 6.7 OH per nm²"], "method": "Plane-wave PAW DFT, on periodic slabs. Learned potentials quenched any glass and proposed the poses and paths, and r²SCAN+rVV10 refined the lowest, so it gives the structures, bond lengths and charges. The other functionals' energies are single points on those structures, with hybrids only where the slab has a gap. A lower pose or path may exist, and only a few sorts of first reaction were searched. On a layer those were up to three sorts at what is left of the surface, and one attack on the inhibitor.", "known_errors": "Such calculations failed our test of whether they predict a measured selectivity. A kinetic rule, which we fixed beforehand, turned their energies into a call of growth on one surface, on the other, or with no selectivity. It was right for 22 of 50 published cases (44%), where always saying “no selectivity” is right for 25. Of the 25 selective cases it got 6 and had 3 backwards, and it called 9 of the other 25 selective. Where all the functionals agreed it was right for 19 of 38. On 24 further cases it got 11, as does that same guess. This tests the slabs, the energies and that rule together, and says nothing of any one energy's accuracy. The simpler comparisons of rates that are given here weren't tested themselves, and neither they nor the methods' agreement should be read as a forecast of whether or where a film grows. Each surface is one small, ideal patch, which is taken to stay as it is. A rate is that of the most reactive site that was found, however scarce, so a face with few such sites can seem as reactive as one with many. Steps, grain boundaries, dirt, later reactions, the precursor's decomposition in the gas and the growth of nuclei are left out, so a ratio of first steps' rates isn't a film's selectivity. This method's transition states missed our check against measurements: r²SCAN+rVV10 put 18 of 19, mostly of small molecules on silicon and metals, lower against the gas than experiments do, and was off by 0.38 eV on average (76% of their mean size, or 3.7 decades in a rate at 250 °C), and rev-vdW-DF2 by 0.30 eV (59%). A second check judged r²SCAN+rVV10's mean errors by pass marks that we fixed beforehand. Its measurements are mostly of small molecules, and its desorptions mostly of weakly bound ones, near 200 K. The 55 free-energy barriers to desorption from metals were 22% off, mostly too high, which passes, but is no better than guessing one value for all (rev-vdW-DF2 was 30% off, mostly too low, and misses). Without Au and Ag r²SCAN+rVV10's error is 32%, which would miss. The 31 on bare oxides and graphite were 18% off, which passes (rev-vdW-DF2 was 29% off, and misses). The 20 prefactors of desorption were 1.5 decades off, mostly too high, which only just passes, but is no better than guessing one value for all. The 16 free-energy barriers to a first reaction on metals were 26% off, mostly too low, which misses (rev-vdW-DF2 was 26% off, mostly too low, and misses). The 14 free-energy barriers to a layer's decomposition on metals were 51% off, mostly too high, which misses, and is no better than guessing one value for all (rev-vdW-DF2 was 50% off, and misses). The worst was four times too high, in a perfect layer that left its fragments no free site, and 3 more layers gave no value. The 10 chances that a precursor reacts at a collision were 4.2 decades off, too high in 8, which misses, and is no better than guessing one value for all (rev-vdW-DF2 was 4.0 decades off, too high in 8, and misses). About half of those references are our estimates from the dose that saturates a face, whereas the calculation is for its best site. The 12 chances that H₂ or CH₄ reacts at a collision with a metal were 1.6 decades off, too high in 12, which passes (rev-vdW-DF2 was 1.0 decades off, too high in 10, and passes). The 43 full layers' densities were 27% off, which misses. On metals the outcome was right for 42 of 43 molecules that react on heating, and 18 of 27 that leave whole, which misses. Another 5 of its slowest cases hadn't ended. No rate was checked for a precursor of Mo, Ru or Hf, on a native oxide, or for any precursor on a layer.", "definitions": "Energies are electronic ones, in eV, with no zero-point term. A binding energy, a top and a reaction energy count from the surface and the molecule apart, and are negative where they lie lower. A reaction's top is its highest saddle, or what stands in for one, and its products may lie higher still. Its barrier is that top above the whole molecule's bound state, as it's given. No barrier was searched between that state and the gas or a path's start, so the desorption barrier is taken as the binding's size. A reaction's values are those of the site where its path was followed, and its product may lie lower at another. A table of the fastest reaction's rates takes each method's own fastest at each temperature. But on a layer each reaction's way in from the gas was followed too, and gives the top where it's the harder step. A layer's loss counts from the intact layer, with any co-reactant apart. It's that of one of the better-held molecules, so a weaker one may go sooner, and the last ones later. A method that has no value for it is given r²SCAN+rVV10's in the fates. Those and the uptakes are a freshly dosed layer's, before any co-reactant. A star marks what is bound to the surface, and ·H a molecule or ligand that has taken up a hydrogen.", "rates": {"about": "Rates are by transition-state theory, from each named method's energies on r²SCAN+rVV10's structures, with a value for each temperature. The spread is the range of the methods' logarithms. rev-vdW-DF2 and optB88-vdW are close kin, so their agreement shows little. Gases are ideal, with their translation, rigid rotation, symmetry number and spin. Calculated vibrations are r²SCAN+rVV10's harmonic ones, of the whole molecule and of the surface's light atoms that it engages. A small imaginary one counts as real, and any under 50 cm⁻¹ is raised to that. Estimated vibrations come from a rule of ours, which turns a gas's rigid motions into soft vibrations and is fitted to calculated ones, so their prefactors are only typical ones. On 919 calculated states, most of them outside that fit, it misses the free energy's thermal part by 12% on average (about 13-fold in a rate at 280 °C), and by far more with bulky ligands, so it's shifted to match a like calculated state where there is one. For a bulky precursor that is bonded or reacting on an insulator's layer, that shift instead comes from fits of ours to how tightly its structure is held, made on about 4,000 calculated states. With each face left out in turn, they miss those states' thermal part by 5% on average (about threefold in a rate at 250 °C). They're less sure in the most crowded states, and at a top that is no saddle. On a conductor's layer the same fits are used, and are less sure, since they were made on insulators. They're corrected there by half of their mean miss on the clean face, for that precursor or else for others. Every site is taken to cover 0.2 nm², to match the calculated one, to ignore its neighbours and to trap each molecule that strikes it while it's empty. Desorption follows from that by detailed balance. “At once” marks a constant over kT/h, about 10¹³ s⁻¹, where this theory fails and no spread is given. A reaction's rate is how fast an unreacted site is converted for good, if that were its only reaction. A product can fall back until its by-product leaves, or until a further step uses it up, which is assumed to take a second. Only the time that a site spends unreacted is counted, so a rate can exceed that step's. A layer's group that leaves as a molecule counts as lost only once it's in the gas. An H atom that splits off an arriving molecule on a metal is assumed not to return. The rate includes the wait for a molecule, so it can't exceed the collisions, and methods that all reach that limit may still differ on the barrier. Tunnelling, other conformers and a weakly bound molecule's free gliding are left out, so the spread isn't the whole error. These are single steps on an ideal face, and not rates of growth.", "celsius": [150, 250, 350], "pressures_Pa": {"precursor": 10, "inhibitor": 100, "co-reactant": 100}}, "surfaces": {"Ru(0001)": {"is": "bare Ru(0001)", "work_function_eV": {"r²SCAN+rVV10": 5.15}}, "HfO₂": {"is": "amorphous HfO₂ with 6.7 OH per nm²", "note": "This is one patch of 1.2 nm² of one glass, whose sites differ from each other and from other patches'.", "slab's_band_edges_from_the_vacuum_eV": {"r²SCAN+rVV10": {"highest_filled": -5.69, "lowest_empty": -1.4}, "HSE06-D3(BJ)": {"highest_filled": -6.39, "lowest_empty": -1.07}}}}, "precursor_on_the_clean_surfaces": {"HfO₂": {"cell": "1.19 nm², 105 atoms before the gas, 1×1 k-points and 540 eV", "doubts": ["Some of these results are doubtful; see the notes after them."], "whole_molecule": {"held_by": "1 bond between its Hf and the face's O, 1 bond between its N and the face's Hf and 1 hydrogen bond between its N and the face's H", "shortest_distances_Å": {"its Hf to the face's O": 2.12, "its N to the face's Hf": 2.43, "its N to the face's H": 1.7}, "its_most_stretched_bond": "Hf–N, by 14%", "bader_charge_of_the_bound_molecule_e": 0.07, "binding_energy_eV": {"r²SCAN+rVV10": -1.75, "rev-vdW-DF2": -1.42, "optB88-vdW": -1.76, "HSE06-D3(BJ)": -1.78, "ωB97M-V": -1.88, "spread": "0.46 eV (26%)"}, "vibrations": "calculated"}, "fastest_reaction_by_r²SCAN+rVV10_at_250_C": {"equation": "O–H* + HfCp(NMe₂)₃ → O–Hf(C₅H₅)(NMe₂)₂* + HNMe₂", "doubts": ["Some of these results are doubtful; see the notes after them."], "sort": "exchange of its NMe₂ with the face's O–H", "lengths_at_its_top_Å": {"O–H, parting": 1.12, "H–N, forming": 1.45, "Hf–O, forming": 2.11}, "the_same_with_the_product_settled_to_a_lower_form_which_the_rates_do_not_use_eV": {"r²SCAN+rVV10": -1.89, "rev-vdW-DF2": -1.62, "optB88-vdW": -1.85, "HSE06-D3(BJ)": -2.09, "ωB97M-V": -2.02, "spread": "0.47 eV (25%)"}, "desorption_barrier_of_the_by_product_eV": {"r²SCAN+rVV10": 0.79, "rev-vdW-DF2": 0.63, "optB88-vdW": 0.79, "HSE06-D3(BJ)": 0.6, "ωB97M-V": 0.87, "spread": "0.27 eV (34%)"}, "vibrations": "calculated", "log10_prefactor_per_second_at_250_C": 12.5, "notes_on_the_results": {"doubts": ["Another proposed path, which might be lower, came to nothing in DFT."]}}, "other_reactions": [{"equation": "HfCp(NMe₂)₃ → Hf(C₅H₅)(NMe₂)₂* + NMe₂*", "doubts": ["Some of these results are doubtful; see the notes after them."], "notes_on_the_results": {"doubts": ["No barrier was found.", "At 250 °C its product mostly falls back.", "Its path starts from a shallow minimum 1.08 eV above the bound molecule in r²SCAN+rVV10, so a molecule that has settled needs at least that much.", "On its path the molecule comes near its periodic image, so the values include that contact.", "Its reaction energy is that of a lower form of the product, to which no way was calculated."]}}, {"equation": "O–H* + HfCp(NMe₂)₃ → O–Hf(NMe₂)₃* + CpH", "doubts": ["Some of these results are doubtful; see the notes after them."], "r²SCAN+rVV10": {"the_same_with_the_product_settled_to_a_lower_form_which_the_rates_do_not_use_eV": -1.19}, "notes_on_the_results": {"doubts": ["On its path the molecule comes near its periodic image, so the values include that contact."]}}], "notes_on_the_results": {"doubts": ["The face has rearranged under the bound molecule, in that 1 of its Hf–O bonds parted. The binding includes that, and no barrier to it was searched for."]}}}, "inhibitor_on_the_clean_surfaces": {"Ru(0001)": {"whole_molecule": {"held_by": "3 bonds between its N and the face's Ru and 2 bonds between its C and the face's Ru", "shortest_distances_Å": {"its N to the face's Ru": 2.12, "its C to the face's Ru": 2.28}, "its_most_stretched_bond": "N–N, by 8%", "bader_charge_of_the_bound_molecule_e": -0.53, "binding_energy_eV": {"r²SCAN+rVV10": -1.63, "rev-vdW-DF2": -1.29, "optB88-vdW": -1.17, "spread": "0.46 eV (28%)"}, "vibrations": "calculated", "desorption": {"log10_prefactor_per_second_at_250_C": 18.2}}, "fastest_reaction_by_r²SCAN+rVV10_at_250_C": {"equation": "triazole → C₂H₂N₃* + H*, by C–H scission", "doubts": ["Some of these results are doubtful; see the notes after them."], "sort": "scission of one of its C–H bonds", "lengths_at_its_top_Å": {"C–H, parting": 1.13}, "bader_charge_of_the_gas's_atoms_at_its_end_e": -0.71, "reaction_energy_eV": {"r²SCAN+rVV10": -2.35, "rev-vdW-DF2": -2.05, "optB88-vdW": -1.95, "spread": "0.40 eV (17%)"}, "vibrations": "calculated", "log10_prefactor_per_second_at_250_C": 13.7, "notes_on_the_results": {"doubts": ["Its reaction energy is that of a lower form of the product, to which no way was calculated."]}}, "other_reactions": [{"equation": "triazole → C₂H₃N₃*, with its ring open", "doubts": ["Some of these results are doubtful; see the notes after them."], "r²SCAN+rVV10": {"reaction_energy_eV": -3.34}, "notes_on_the_results": {"doubts": ["Its reaction energy is that of a lower form of the product, to which no way was calculated."]}}, {"equation": "triazole → C₂H₂N₃* + H*, by N–H scission", "r²SCAN+rVV10": {"reaction_energy_eV": -2.45}}]}, "HfO₂": {"cell": "1.19 nm², 105 atoms before the gas, 1×1 k-points and 540 eV", "whole_molecule": {"held_by": "1 bond between its N and the face's Hf and 1 hydrogen bond between its H and the face's O", "shortest_distances_Å": {"its N to the face's Hf": 2.46, "its H to the face's O": 2.23}, "bader_charge_of_the_bound_molecule_e": 0.03, "binding_energy_eV": {"rev-vdW-DF2": -1.31, "optB88-vdW": -1.49, "HSE06-D3(BJ)": -1.51}, "vibrations": "calculated", "desorption": {"log10_prefactor_per_second_at_250_C": 17.3}}, "fastest_reaction_by_r²SCAN+rVV10_at_250_C": {"equation": "OH* + triazole → C₂H₂N₃* + H₂O", "sort": "condensation of its N–H with the face's O–H group", "lengths_at_its_top_Å": {"N–H, parting": 1.32, "H–O, forming": 1.18, "Hf–N, forming": 2.34}, "desorption_barrier_of_the_by_product_eV": {"r²SCAN+rVV10": 0.79, "rev-vdW-DF2": 0.64, "optB88-vdW": 0.7, "HSE06-D3(BJ)": 0.67, "ωB97M-V": 0.78, "spread": "0.15 eV (19%)"}, "vibrations": "calculated", "log10_prefactor_per_second_at_250_C": 12.8, "notes_on_the_results": {"doubts": ["A path with a saddle 0.14 eV lower was passed over, for its poorer product or its other stages."]}}, "other_reactions": [{"equation": "triazole → C₂H₂N₃* + H*, by N–H scission", "r²SCAN+rVV10": {"reaction_energy_eV": -1.15}, "notes_on_the_results": {"doubts": ["At 250 °C its product mostly falls back."]}}]}}, "inhibitor_layers": {"Ru(0001)": {"form": "a layer of C₂H₃N₃ from triazole, held by N–Ru and C–Ru bonds (triazole → C₂H₃N₃*)", "molecules_in_the_cell": 6, "molecules_per_nm2": 3.8, "height_Å": 3.8, "bonds_to_the_face": {"N–Ru": {"for_each_molecule": 3.7, "mean_Å": 2.1}, "C–Ru": {"for_each_molecule": 0.2, "mean_Å": 2.34}}, "share_of_the_face_hidden_from_above": 0.89, "widest_opening_from_above_Å": 1.8, "widest_opening_with_one_missing_Å": 3.7, "energy_of_adding_the_first_eV": {"r²SCAN+rVV10": -3.58, "rev-vdW-DF2": -3.25, "optB88-vdW": -3.21, "spread": "0.37 eV (10%)"}}}, "precursor_on_a_full_layer": {"Ru(0001)": {"cell": "1.57 nm², with 148 atoms in the slab and its layer, 2×2 k-points and a cutoff of 510 eV", "whole_molecule": {"held_by": "no bond or hydrogen bond, going by distances", "shortest_distances_Å": {"its C to an inhibitor's H": 2.35}, "height_of_its_Hf_above_the_undisturbed_layer's_highest_heavy_atom_Å": 3.6, "bader_charge_of_the_bound_molecule_e": 0.0, "binding_energy_eV": {"r²SCAN+rVV10": -0.98, "rev-vdW-DF2": -0.76, "optB88-vdW": -1.09, "spread": "0.33 eV (34%)"}, "vibrations": "estimated", "desorption": {"log10_prefactor_per_second_at_250_C": 19.1}}, "fastest_reaction_by_r²SCAN+rVV10_at_250_C": {"equation": "HfCp(NMe₂)₃ → C₁₁H₂₂HfN₃* + H*, by C–H scission", "doubts": ["Some of these results are doubtful; see the notes after them."], "sort": "scission of one of its C–H bonds", "lengths_at_its_top_Å": {"C–H, parting": 1.83}, "reaction_energy_eV": {"r²SCAN+rVV10": -0.1, "rev-vdW-DF2": 0.27, "optB88-vdW": 0.09, "spread": "0.37 eV (370%)"}, "vibrations": "estimated", "log10_prefactor_per_second_at_250_C": 11.0, "notes_on_the_results": {"doubts": ["By r²SCAN+rVV10 at 250 °C its H could return within a second, so its rate holds only if that H is carried off."]}}, "other_reactions": [{"equation": "[C₂H₂N₃]H* + HfCp(NMe₂)₃ → [C₂H₂N₃]Hf(C₅H₅)(NMe₂)₂* + HNMe₂, where the inhibitor's group is in square brackets", "r²SCAN+rVV10": {"reaction_energy_with_the_by_product_in_the_gas_eV": 0.55}}]}, "HfO₂": {"note": "These take the layer as given, though r²SCAN+rVV10 doesn't show it to stay at 250 or 350 °C.", "cell": "1.19 nm², with 130 atoms in the slab and its layer, 1×1 k-points and a cutoff of 540 eV", "not_searched": ["The clean face's reaction O–H* + HfCp(NMe₂)₃ → O–Hf(NMe₂)₃* + CpH wasn't searched here.", "The clean face's reaction HfCp(NMe₂)₃ → Hf(C₅H₅)(NMe₂)₂* + NMe₂* wasn't searched here."], "whole_molecule": {"held_by": "bonding of its Hf to an inhibitor's N", "shortest_distances_Å": {"its Hf to an inhibitor's N": 2.68}, "bader_charge_of_the_bound_molecule_e": 0.03, "binding_energy_eV": {"r²SCAN+rVV10": -1.0, "rev-vdW-DF2": -0.8, "optB88-vdW": -1.18, "HSE06-D3(BJ)": -0.96, "ωB97M-V": -1.15, "spread": "0.38 eV (38%)"}, "vibrations": "estimated", "desorption": {"log10_prefactor_per_second_at_250_C": 20.6}}, "fastest_reaction_by_r²SCAN+rVV10_at_250_C": {"equation": "[C₂H₂N₃]* + HfCp(NMe₂)₃ → NMe₂* + [C₂H₂N₃]Hf(C₅H₅)(NMe₂)₂*, where the inhibitor's group is in square brackets", "doubts": ["Some of these results are doubtful; see the notes after them."], "sort": "an attack at the N that anchors the inhibitor, with a ligand going to the face's Hf", "lengths_at_its_top_Å": {"Hf–N, parting": 2.79, "Hf–N, forming": 2.38, "N–Hf, forming": 2.63}, "reaction_energy_eV": {"r²SCAN+rVV10": -0.53, "rev-vdW-DF2": -0.33, "optB88-vdW": -0.73, "HSE06-D3(BJ)": -0.57, "ωB97M-V": -0.65, "spread": "0.40 eV (75%)"}, "vibrations": "calculated and estimated", "log10_prefactor_per_second_at_250_C": 10.1, "notes_on_the_results": {"doubts": ["Its saddle wasn't followed down to the reactants and the products."]}}}}, "precursor_on_a_layer_with_one_molecule_missing": {"Ru(0001)": {"cell": "1.57 nm², with 140 atoms in the slab and its layer, 2×2 k-points and a cutoff of 510 eV", "whole_molecule": {"held_by": "no bond or hydrogen bond, going by distances", "shortest_distances_Å": {"its H to the face's Ru": 2.94}, "height_of_its_Hf_above_the_undisturbed_layer's_highest_heavy_atom_Å": 2.9, "bader_charge_of_the_bound_molecule_e": -0.03, "binding_energy_eV": {"r²SCAN+rVV10": -1.34, "rev-vdW-DF2": -1.04, "optB88-vdW": -1.3, "spread": "0.30 eV (22%)"}, "vibrations": "estimated", "desorption": {"log10_prefactor_per_second_at_250_C": 19.1}}, "other_reactions": [{"equation": "HfCp(NMe₂)₃ → C₁₁H₂₂HfN₃* + H*, by C–H scission", "r²SCAN+rVV10": {"reaction_energy_eV": -1.43}}, {"equation": "HfCp(NMe₂)₃ → Hf(C₅H₅)(NMe₂)₂* + NMe₂*", "doubts": ["Some of these results are doubtful; see the notes after them."], "r²SCAN+rVV10": {"reaction_energy_eV": -1.22}, "notes_on_the_results": {"doubts": ["At 250 °C its product mostly falls back.", "Its saddle wasn't followed down to the reactants and the products."]}}]}, "HfO₂": {"note": "These take the layer as given, though r²SCAN+rVV10 doesn't show it to stay at 250 or 350 °C.", "cell": "1.19 nm², with 125 atoms in the slab and its layer, 1×1 k-points and a cutoff of 540 eV", "not_searched": ["The clean face's reaction O–H* + HfCp(NMe₂)₃ → O–Hf(NMe₂)₃* + CpH wasn't searched here.", "The clean face's reaction HfCp(NMe₂)₃ → Hf(C₅H₅)(NMe₂)₂* + NMe₂* wasn't searched here."], "whole_molecule": {"held_by": "no bond or hydrogen bond, going by distances", "shortest_distances_Å": {"its C to the face's H": 2.23}, "height_of_its_Hf_above_the_undisturbed_layer's_highest_heavy_atom_Å": 1.8, "bader_charge_of_the_bound_molecule_e": 0.03, "binding_energy_eV": {"r²SCAN+rVV10": -1.0, "rev-vdW-DF2": -0.87, "optB88-vdW": -1.22, "HSE06-D3(BJ)": -1.13, "ωB97M-V": -1.1, "spread": "0.35 eV (35%)"}, "vibrations": "estimated", "desorption": {"log10_prefactor_per_second_at_250_C": 19.1}}, "other_reactions": [{"equation": "[C₂H₂N₃]* + HfCp(NMe₂)₃ → NMe₂* + [C₂H₂N₃]Hf(C₅H₅)(NMe₂)₂*, where the inhibitor's group is in square brackets", "doubts": ["Some of these results are doubtful; see the notes after them."], "r²SCAN+rVV10": {"reaction_energy_eV": -0.76}, "notes_on_the_results": {"doubts": ["Its saddle wasn't followed down to the reactants and the products.", "Other bonds changed too, or an inhibitor was pushed up, and the energies include that."]}}]}}, "comparison": {"about": "These are calculated steps on ideal slabs, and no forecast of whether or where a film grows, even where the methods agree. A rule that we built on such steps called 22 of 50 published cases of selective deposition rightly (44%), where always saying “no selectivity” gets 25. What follows comes from the same states as the rates above. The precursor's uptake is how often an empty site gains it for at least a second. Where the bound molecule stays that long, every collision is assumed to count, less any that a calculated saddle before that state turns back. Otherwise it's the collisions times the chance of its likeliest reaction that leaves its central atom there. It has a range where a product can fall back or carry that atom off, or where the whole molecule, if it ignored its neighbours, would fill most sites but leaves within a second, as the further step that uses that state up takes a second or no time. Where r²SCAN+rVV10 has a by-product leave within that second, its calculated exit is the further step, and gives no range. By our own criterion the inhibitor stays where a lone molecule takes the layer's form within 100 s at 100 Pa, and then can't return to the gas within a second. A form that loses an H to a metal, or an acidic one to a bare metallic nitride's N or a metal's adsorbed O (whose hop to the metal is assumed), stays instead unless it's over 0.2 eV uphill in free energy, with that H adsorbed or gone as H₂ at 0.1 Pa, and always where we lack the H's energy. The layer is then taken to be complete, unless heat removes one of its molecules, or takes one over the top of a scission on a metal (other than a β hydrogen's), within a second, which may only thin it, and the precursor then has no rate. Nor has it where a form that wouldn't last crosses such a top, or loses one of two fragments other than H, sooner than it returns to the gas. Otherwise, where no form stays the surface is taken to be clean, though a few molecules may still break there, and where only another form does, whose layer wasn't calculated, the precursor has no rate. A layer is full by our own cut-off on what a further molecule gains, and a missing molecule's site is as it was before the inhibitor came. Further bonds, cross-links and reactions of a molecule's leftover ligands are left out, and only a few sorts of loss were searched. A form that has given off a by-product is assumed not to return, though on a hydroxylated oxide it might, by taking a neighbouring OH's proton.", "the_inhibitor's_fate": {"Ru(0001)": {"note": "These leave out its decomposition, which has no calculated rate.", "r²SCAN+rVV10": ["stays unless it decomposes", "stays unless it decomposes", "stays unless it decomposes"], "rev-vdW-DF2": ["stays unless it decomposes", "stays unless it decomposes", "stays unless it decomposes"], "optB88-vdW": ["stays unless it decomposes", "stays unless it decomposes", "stays unless it decomposes"]}, "HfO₂": {"r²SCAN+rVV10": ["stays", "thins or decomposes", "thins or decomposes"], "rev-vdW-DF2": ["thins or decomposes", "thins or decomposes", "thins or decomposes"], "optB88-vdW": ["stays", "thins or decomposes", "thins or decomposes"], "HSE06-D3(BJ)": ["stays", "thins or decomposes", "thins or decomposes"], "ωB97M-V": ["stays", "stays", "thins or decomposes"]}}, "log10_of_the_precursor's_uptake_on_Ru(0001)_over_that_on_HfO₂": {"without the inhibitor": {"r²SCAN+rVV10": [0.0, 0.0, 0.0], "rev-vdW-DF2": [0.0, 0.0, 0.3], "optB88-vdW": [0.0, 0.0, 0.0], "spread": [0.0, 0.0, 0.3]}}, "at_250_C": {"the inhibitor": "By r²SCAN+rVV10, on Ru(0001) the inhibitor stays unless it decomposes, and on HfO₂ it thins or decomposes. On Ru(0001) one more molecule would still lower the free energy, by about 0.5 eV, so a real layer may be denser, and may block better. On Ru(0001) no rate is given for the layer's loss by heat or H₂O. On HfO₂ heat removes a better-held molecule of the layer in about 10^-1 s (C₂H₂N₃* + H* → triazole, +2.0 eV), which may only thin it, as it's crowded. What that leaves can differ from the calculated gap. By ωB97M-V, on HfO₂ it stays.", "without the inhibitor": "By r²SCAN+rVV10, on Ru(0001) the precursor binds by 3.5 eV and stays, and is assumed to be taken up at every collision, which is an upper limit, as any barrier on its way in is left out. On HfO₂ the precursor is taken up by reacting (O–H* + HfCp(NMe₂)₃ → O–Hf(C₅H₅)(NMe₂)₂* + HNMe₂), at about 10^4 s⁻¹. Its calculated uptake is within tenfold on the two by all 3 methods. It's over 1 s⁻¹ on both by all 3 methods."}}, "run_times": {"about": "Measured hours of all the calculations that this pair draws on, most of which other records share. A card is a GPU.", "programs": ["dft", "dft", "PET-MAD-S 1.6.0", "simple-dftd3 1.7"], "r²SCAN+rVV10": {"core_hours": 1688.0, "card_hours": 0.13}, "rev-vdW-DF2": {"core_hours": 233.81}, "optB88-vdW": {"core_hours": 214.7}, "HSE06-D3(BJ)": {"core_hours": 180.67, "card_hours": 0.1}, "ωB97M-V": {"core_hours": 552.82, "card_hours": 0.23}, "searches, and other runs": {"core_hours": 657.32, "card_hours": 0.41}}}